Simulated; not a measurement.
{"formula": "Sc3IrZn2", "space_group": "Cmmm", "property": "surface energy and work function", "of": {"face": "(1 1 0)", "terminations": ["Sc, with Zn at 0.75 Å, Sc at 1.51 Å and Ir at 2.21 Å beneath it as cut", "Zn, with Sc at 0.75 Å and Ir at 1.46 Å beneath it as cut"]}, "method": {"name": "r²SCAN on a slab", "program": "dft", "known_error": "In our r²SCAN tests, work functions were 0.2 eV too low on average and up to 0.7 (37 faces of 16 crystals), and five elements' mean surface energies within 21% of measurement; compounds' are untested."}, "notes": ["The surface stress is rough: in our test on one face of a metal, it went from 0.8 to 1.9 N/m with the mesh and the thickness.", "The cut breaks 24.9 Sc–Zn (2.85 to 2.89 Å), 12.5 Sc–Sc (3.22 to 3.43 Å), 8.3 Ir–Zn (3.33 Å), 8.3 Sc–Ir (2.85 Å) and 4.2 Zn–Zn (3.21 Å) bonds per nm², for the two new faces together.", "The slab's two sides differ, so its energy and stress are their means, and any pair of numbers is in the order of the terminations.", "The slab is bare and stoichiometric. A learned potential (PET-OMat) chose its cut and starting positions, from which r²SCAN relaxed it, with its middle held. A reconstruction may have been missed, and no other thickness was tried.", "The values leave out spin–orbit coupling."], "structure": {"cell": {"a": 4.664, "b": 13.935, "c": 3.275}, "sites": [["Sc", "2a", 0, 0, 0], ["Sc", "4i", 0, 0.3404, 0], ["Ir", "2c", 0.5, 0, 0.5], ["Zn", "4j", 0, 0.1707, 0.5]], "relaxed_in": "r²SCAN", "starting_structure": "a calculated one from the Alexandria database", "slab": {"atoms": 24, "thickness_A": 17.7, "surface_cell": {"a": 3.27, "b": 7.35, "gamma": 90.0}}}, "values": {"mean_surface_energy_J_per_m2": 1.64, "work_function_eV": [3.36, 3.86], "mean_tensile_surface_stress_averaged_over_directions_N_per_m": 0.4, "outer_atoms_move_out_from_slab_middle_A": [{"Sc": -0.19}, {"Zn": -0.08}]}, "ground_state": {"method": "r²SCAN", "program": "dft", "energy_above_hull_meV_per_atom": 4, "magnetic_order": "none"}, "notes_on_the_results": {"notes": ["Another cut of this face gives 1.53 J/m²."]}, "run_times": {"this_property": ["The learned potential PET-OMat, first guess at the structure, which DFT may not use (6 atoms): 10 s on 4 vCPUs (AMD EPYC).", "The learned potential PET-OMat, screening and relaxations of candidate slabs, 4 runs (at most 112 atoms): from 35 s (1 face) to 2.2 min (13 faces) on 16 vCPUs, summing to 4.6 min.", "r²SCAN relaxation in a fixed cell, 5 runs (cell with vacuum): from 12 s (12 atoms, 88 k-points, 5 steps) to 4.7 min (30 atoms, 44 k-points, 6 steps) on 16 vCPUs, summing to 8.8 min.", "r²SCAN single point (12 atoms, 204 k-points, cell with vacuum): 47 s on 4 vCPUs (AMD EPYC).", "r²SCAN single point, 9 runs: from 12 s (6 atoms, 2,040 k-points) to 2.0 min (30 atoms, 102 k-points, cell with vacuum) on 16 vCPUs, summing to 7.0 min.", "Together these used 5.5 vCPU-hours.", "These runs were for 5 cuts of its faces together."]}}